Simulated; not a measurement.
{"series": "Fluorite oxides with 2 La on cation sites and 2 P on cation sites, in a cell of 32 formula units, stress-free", "what_changes": "the host", "about": "These values are gathered from the members' own records, and the series may have further members that aren't given here. A pair of members is compared in the methods that have both. The methods disagree on it if two put it in opposite orders, each by more than any stated margin, and it's otherwise too close to tell if one is within that margin. Signs are counted likewise. A percentage is null where the mean size is within the margin. Agreement between methods doesn't show that they're right.", "quantities": [{"quantity": "the monoclinic (P2₁/c) phase's energy over the polar phase's, in meV per formula unit"}, {"quantity": "the tetragonal (P4₂/nmc) phase's energy over the polar phase's, in meV per formula unit"}, {"quantity": "the polar phase's gap, in eV", "methods_and_checks": ["DFT, from structures that the learned potential PET-MAD proposed. Each semilocal functional has its own relaxations, and any other method is a single point on those of r²SCAN+rVV10. The gap counts a defect's level. The nearest checks against measurements follow. The HSE06 gap, against a film of Hf0.5Zr0.5O2: 6% too high on 1 value (mark 10%). This met our marks."], "members": [{"member": "Hf0.5Zr0.5O2", "note": "Its own record lists a doubt. The cell that is listed as the polar phase is strongly distorted, and lies 28% of the way to the tetragonal phase. Of two searches for the stress-free polar phase, before any neutral vacancy was added, the less distorted cell was kept, which lay 28% of the way to another phase or variant. The other, at 31%, was 32 meV per formula unit lower in r²SCAN+rVV10.", "r²SCAN+rVV10": 4.18, "r²SCAN": 4.18, "PBEsol": 3.66, "LDA": 3.64, "HSE06": 5.31}, {"member": "HfO2", "note": "The polar phase isn't kept in PBEsol. Its own record lists a doubt. The cell that is listed as the polar phase is strongly distorted, and lies 25% of the way to the tetragonal phase.", "r²SCAN+rVV10": 4.7, "r²SCAN": 4.76, "LDA": 4.11, "HSE06": 5.86}], "agreement": {"margin": 0.03, "all methods": {"on_each_member's_sign": {"agree": 2, "disagree": 0}, "on_each_pair's_order": {"agree": 1, "disagree": 0}}, "r²SCAN against r²SCAN+rVV10": {"on_each_member's_sign": {"agree": 2, "disagree": 0}, "on_each_pair's_order": {"agree": 1, "disagree": 0}, "mean_difference": 0.03, "mean_absolute_difference_as_percent_of_the_mean_size": 0.7, "mean_absolute_difference_in_changes_between_members_as_percent_of_their_mean_size": 11.5}, "LDA against r²SCAN+rVV10": {"on_each_member's_sign": {"agree": 2, "disagree": 0}, "on_each_pair's_order": {"agree": 1, "disagree": 0}, "mean_difference": -0.565, "mean_absolute_difference_as_percent_of_the_mean_size": 12.7, "mean_absolute_difference_in_changes_between_members_as_percent_of_their_mean_size": 9.6}, "HSE06 against r²SCAN+rVV10": {"on_each_member's_sign": {"agree": 2, "disagree": 0}, "on_each_pair's_order": {"agree": 1, "disagree": 0}, "mean_difference": 1.15, "mean_absolute_difference_as_percent_of_the_mean_size": 25.8, "mean_absolute_difference_in_changes_between_members_as_percent_of_their_mean_size": 5.8}}}, {"quantity": "the barrier on the lowest free path found, in meV per formula unit"}, {"quantity": "the polarisation that reverses by the tetragonal structure, in μC/cm²", "methods_and_checks": ["DFT, from structures that the learned potential PET-MAD proposed. Each semilocal functional has its own relaxations, and any other method is a single point on those of r²SCAN+rVV10. The nearest checks against measurements follow, for r²SCAN+rVV10. The polarisation by the tetragonal route, against spontaneous ones inferred from Y-doped HfO2 films: 12% off on 3 values (mark 20%). This met our marks. That polarisation, against √3 times the remanent one of (111) HfO2 films with Ce, Y or Zr: 2.1 times as large on 5 values (mark 20%); the changes are 46% off; 2 of 2 go the right way. This missed our marks. A remanent value counts only the part of a film that is polar and switches."], "members": [{"member": "Hf0.5Zr0.5O2", "note": "Its own record lists a doubt. The cell that is listed as the polar phase is strongly distorted, and lies 28% of the way to the tetragonal phase. Of two searches for the stress-free polar phase, before any neutral vacancy was added, the less distorted cell was kept, which lay 28% of the way to another phase or variant. The other, at 31%, was 32 meV per formula unit lower in r²SCAN+rVV10. In r²SCAN, the reversed state of the route by the tetragonal structure distorted past our own limits for counting it as that phase, or changed its variant.", "r²SCAN+rVV10": 33.5, "PBEsol": 34.3, "LDA": 36.3}, {"member": "HfO2", "note": "The polar phase isn't kept in PBEsol. Its own record lists a doubt. The cell that is listed as the polar phase is strongly distorted, and lies 25% of the way to the tetragonal phase.", "r²SCAN+rVV10": 36.0, "r²SCAN": 34.0, "LDA": 38.1}], "agreement": {"margin": 0.3, "all methods": {"on_each_member's_sign": {"agree": 2, "disagree": 0}, "on_each_pair's_order": {"agree": 1, "disagree": 0}}, "LDA against r²SCAN+rVV10": {"on_each_member's_sign": {"agree": 2, "disagree": 0}, "on_each_pair's_order": {"agree": 1, "disagree": 0}, "mean_difference": 2.45, "mean_absolute_difference_as_percent_of_the_mean_size": 7.1, "mean_absolute_difference_in_changes_between_members_as_percent_of_their_mean_size": 28.0}}}]}